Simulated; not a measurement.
{"formula": "CsGdP4O12", "space_group": "P2_1/c", "property": "magnetic ordering temperature, exchange couplings and magnons", "method": {"name": "r²SCAN fit to collinear orders' energies, with a classical Monte Carlo", "program": "The DFT code and UppASD 6.0.2", "known_error": "Our tests had too few crystals with such spins to give its error."}, "notes": ["These values belong to the calculated collinear order, which may well not be the real one, and another order would have others.", "The couplings are from the energies of collinear orders, with the relaxed crystal held. 14 runs were made, in cells of up to 144 atoms. The k-meshes have 9 to 12 points.", "The remaining notes are on the crystal's structure and ground state.", "The gap in r²SCAN is typically 20 to 30% too narrow, by our tests.", "r²SCAN can choose the wrong magnetic order, or give one to a crystal that really has none."], "caution": "The crystal's structure or ground state is in some doubt; see the notes after the results.", "values": {"curie_temperature_K": null}, "structure": {"cell": {"a": 10.361, "b": 8.957, "c": 12.936, "beta": 123.73}, "sites": [["Cs", "4e", 0.222, 0.0635, 0.0407], ["Gd", "4e", 0.3167, 0.7266, 0.8189], ["P", "4e", 0.0311, 0.0279, 0.2862], ["P", "4e", 0.1994, 0.6071, 0.0266], ["P", "4e", 0.3273, 0.174, 0.3676], ["P", "4e", 0.3876, 0.0926, 0.7422], ["O", "4e", 0.0426, 0.5434, 0.9055], ["O", "4e", 0.0775, 0.583, 0.7263], ["O", "4e", 0.125, 0.5963, 0.2937], ["O", "4e", 0.1599, 0.1581, 0.3478], ["O", "4e", 0.1618, 0.7095, 0.0971], ["O", "4e", 0.2678, 0.0485, 0.5998], ["O", "4e", 0.2797, 0.207, 0.7582], ["O", "4e", 0.2985, 0.665, 0.9856], ["O", "4e", 0.3721, 0.0324, 0.3355], ["O", "4e", 0.4232, 0.5396, 0.3235], ["O", "4e", 0.4305, 0.2454, 0.4909], ["O", "4e", 0.4816, 0.6778, 0.7455]], "relaxed_in": "r²SCAN", "starting_structure": "a measured one from the Crystallography Open Database"}, "ground_state": {"method": "r²SCAN", "program": "dft", "energy_above_hull_meV_per_atom": 0, "magnetic_order": "ferromagnetic", "kind_of_order_is_decided_in_this_method": false}, "notes_on_the_results": {"notes": ["They are fitted to E = −Σ J e·e over pairs of unit vectors, so a positive J favours parallel spins. There are 7 couplings, out to 8.7 Å, which take in those of longer bonds. Of the couplings, 1 is too small to tell from none, and taken as none. The fit has no separate term for one bond within that reach, at 8.66 Å, so its coupling is either missing or taken in by others. The fit misses the energies by 0.00 meV per spin, where those energies span 0.03 meV per spin. The spins are Gd 7.0 μB, by the orders' net moments.", "No coupling reaches 0.01 meV, so its spins are as good as free, and there are no values.", "The remaining notes are on the crystal's structure and ground state.", "The magnetic order is undecided, since the lowest states are too close to rank with confidence."]}, "run_times": {"this_property": ["r²SCAN single point, 14 runs (spin-polarised): from 29 s (72 atoms, 12 k-points) to 85 s (144 atoms, 9 k-points) on 16 vCPUs (Intel Xeon), summing to 12 min."]}}